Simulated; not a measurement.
{"formula": "CsMgAsO4·6H2O", "space_group": "F-43m", "property": "Pockels effect", "method": {"name": "r²SCAN perturbation theory for χ⁽²⁾, the Raman tensors, the Born charges and the vibrations at Γ, in a clamped cell at 0 K and at low optical frequency", "program": "The DFT code, with our own scripts for combining those by Veithen, Gonze and Ghosez's formula", "known_error": "In our tests of χ⁽²⁾, from which the electrons' part follows, on 17 crystals with gaps over 1.5 eV in r²SCAN, a main entry was typically 15% from the one measured with infrared light and at worst 3 times it, in NaNO₂, and small entries were far rougher."}, "notes": ["The electrons' response keeps r²SCAN's own gap, which is about 5.0 eV on its k-mesh, though a mesh can miss the band edges. The electrons' part of r doesn't rest on the vibrations, and is given for its own best directions.", "The groups that contain hydrogen are held in one orientation here. In a real crystal such groups often turn or are disordered, which can average their share of the effect away.", "The remaining notes are on the crystal's structure and ground state.", "The gap in r²SCAN is typically 20 to 30% too narrow, by our tests."], "caution": "Some of these results are doubtful; see the notes after them.", "values": {"largest_r_pm_per_V": null, "largest_n3r_pm_per_V": null, "largest_n3r_over_the_permittivity_along_the_field_pm_per_V": null, "largest_electrons_part_pm_per_V": 0.76, "refractive_index": 1.517}, "structure": {"cell": {"a": 10.169}, "sites": [["Cs", "4a", 0, 0, 0], ["Mg", "4c", 0.25, 0.25, 0.25], ["H", "48h", 0.1938, 0.1938, 0.5102], ["As", "4b", 0.5, 0.5, 0.5], ["O", "16e", 0.5961, 0.5961, 0.5961], ["O", "24g", 0.0462, 0.25, 0.25]], "relaxed_in": "r²SCAN", "starting_structure": "a measured one from the Crystallography Open Database"}, "ground_state": {"method": "r²SCAN", "program": "dft", "energy_above_hull_meV_per_atom": 0, "magnetic_order": "none"}, "notes_on_the_results": {"notes": ["No r is given. A vibration at Γ is imaginary, at 43i cm⁻¹, so in r²SCAN the crystal would distort, unless zero-point motion or heat holds it. The ions' response is given only at a minimum. That vibration's kinetic energy is 97% O. Moving the atoms along the vibration at 43i cm⁻¹ would lower the space group to I-4, R3 or Cm, or further, depending on how its components are combined."]}, "run_times": {"this_property": ["r²SCAN DFPT Raman tensors and χ⁽²⁾ with their ground state (25 atoms, 3×3×3 k-mesh, further k-points of its own for the field's response): 20 s on 16 vCPUs (AMD EPYC).", "r²SCAN DFPT Γ-point phonons, permittivity and Born charges with their ground state (25 atoms, 4×4×4 k-mesh, further k-points of its own for the field's response): 42 s on 16 vCPUs (Intel Xeon).", "Together these used 17 vCPU-minutes."]}}